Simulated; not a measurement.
{"formula": "Ba(BF4)2", "space_group": "C2/m", "property": "point defect", "of": {"defect": "B vacancy"}, "method": {"name": "HSE06 supercell at one k-point, with the atoms held where r²SCAN left them after a search in PBEsol, and corrected for its size", "program": "VASP 6.6.1, with our DFT code for the band gap and the permittivities, and pydefect 0.10.1 for the correction", "known_error": "This sort of defect wasn't checked systematically, but donors' levels deeper than 0.1 eV were 0.3 eV from measured ones on average, and anion vacancies' 0.5 eV."}, "notes": ["Charges from +1 to −3 were calculated, in a supercell of 55 atoms whose images lie 9.5 Å apart. There, at one mean-value k-point, away from Γ, VASP relaxed 34 defect structures with PBEsol, and then, with r²SCAN, the best at each charge that the defect held. A relaxation stops, often at its first step in the second functional, once it is predicted to gain under 4 meV more in the first or 8 meV in the second, and that gain is counted. One that runs out of steps may have up to 50 meV left. The size correction (after Kumagai and Oba) uses a static permittivity of 5.1 to 7.6 by axis.", "Only the nearest neighbours are listed, so longer bonds may be left out.", "The remaining notes are on the crystal's structure and ground state.", "The gap of a halide in r²SCAN is typically 25 to 35% too narrow, by our tests."], "caution": "Some of these results are doubtful; see the notes after them.", "values": {"host_band_gap_eV": 10.63, "stable_charges": [1, 0, -1, -2, -3], "transition_levels": [{"charges": "+1/0", "above_valence_band_eV": 2.68, "below_conduction_band_eV": 7.94}, {"charges": "0/-1", "above_valence_band_eV": 3.52, "below_conduction_band_eV": 7.11}, {"charges": "-1/-2", "above_valence_band_eV": 4.06, "below_conduction_band_eV": 6.56}, {"charges": "-2/-3", "above_valence_band_eV": 5.7, "below_conduction_band_eV": 4.92}]}, "structure": {"cell": {"a": 12.531, "b": 5.024, "c": 4.746, "beta": 111.95}, "sites": [["Ba", "2a", 0, 0, 0], ["B", "4i", 0.3481, 0, 0.2873], ["F", "4i", 0.2293, 0, 0.1421], ["F", "4i", 0.4004, 0, 0.0686], ["F", "8j", 0.1153, 0.2711, 0.5345]], "relaxed_in": "r²SCAN", "starting_structure": "a measured one from the Crystallography Open Database"}, "ground_state": {"method": "r²SCAN", "program": "our DFT code", "energy_above_hull_meV_per_atom": 0, "magnetic_order": "none"}, "notes_on_the_results": {"notes": ["VASP then ran HSE06 on five of the defect's structures and on the perfect cell, with the atoms held. Those are the states that were stable in r²SCAN or might become so, and the hybrid hasn't tested any other charge. The valence-band top is the perfect cell's highest level, moved by r²SCAN's step from its k-point to the true top, and the gap of 10.6 eV is HSE06's by our DFT code.", "A hybrid can put a charge's structures and spins in another order than r²SCAN does, and tends to favour bonds between anions. So any other one that r²SCAN had relaxed was to be repeated too, if by r²SCAN's differences of energy it would come within 0.2 eV of being stable in HSE06, or within 0.8 eV where it has more such bonds than r²SCAN's choice. That added two runs, at a charge of 0 and −1. For the charge of −1, another structure lies 0.07 eV below the first one that HSE06 ran, and takes its place. r²SCAN had put it 0.09 eV above its own choice.", "As the Fermi level rises through the gap, the defect's charge goes from +1 to 0, then −1, then −2, then −3. (+1/0) lies 2.68 eV above the valence-band top and 7.94 eV below the conduction-band bottom. (0/−1) lies 3.52 eV above the valence-band top and 7.11 eV below the conduction-band bottom. (−1/−2) lies 4.06 eV above the valence-band top and 6.56 eV below the conduction-band bottom. (−2/−3) lies 5.70 eV above the valence-band top and 4.92 eV below the conduction-band bottom.", "Counting from the valence-band top, the study from r²SCAN's energies, in the same gap, has (+1/0) at 2.55 eV; (0/−1) at 3.24 eV; (−1/−2) at 4.27 eV; (−2/−3) at 5.86 eV.", "At a charge of −3, one F atom nearby moves 1.0 Å away from the site, and then has 2 Ba at 2.38 to 2.45 Å and 3 F at 2.58 to 2.85 Å, while 5 other F atoms move 0.5 to 0.8 Å away from the site. At a charge of −2, with one unpaired electron and 99% of the atoms' spin on two F, its 4 nearest F (at first 1.39 to 1.42 Å away) move by up to 0.7 Å outwards. At a charge of −1, one F atom nearby moves 1.6 Å, into the empty site, and then has 2 F at 1.57 to 1.81 Å, while 2 other F atoms move 0.9 Å away from the site. At a charge of 0, with one unpaired electron and 98% of the atoms' spin on two F, one F atom nearby moves 1.2 Å, and then has 1 F at 1.42 Å, while 2 other F atoms move 0.7 to 0.9 Å. At a charge of +1, one F atom nearby moves 1.5 Å, and then has 1 F at 1.42 Å, while 3 other F atoms move 0.8 to 1.4 Å, and 4 atoms have between them formed 2 F–F bonds of 1.43 Å.", "At a charge of 0, HSE06 leaves a force of 1.2 eV/Å, net of any in the perfect cell, on an atom, so that state might gain up to some tenths of an eV by relaxing.", "At a charge of −1 and −3 at least one starting structure didn't settle, or rearranged the whole cell, and is left out. At a charge of −1 or above, the vacancy's holes can bond the anions around it in many ways. So further starting structures brought those anions together, or moved one towards the empty site. The most promising new structures, if any, were also relaxed in r²SCAN, and count where it finds them clearly lower. A still lower one isn't ruled out.", "HSE06 often makes so wide a gap too narrow, by a few tenths of an eV or, in the widest, by over 2 eV, so levels may lie further from one edge or both than is given, and one just inside the true gap may be missed."]}, "run_times": {"this_property": ["Our DFT code, r²SCAN single point (11 atoms, 64 k-points): 7 s on 4 vCPUs (AMD EPYC).", "Our DFT code, HSE06 single point with band energies (11 atoms, 32 k-points, bands at 1 k-point): 20 s on 16 vCPUs (AMD EPYC).", "Our DFT code, r²SCAN single point with band energies (11 atoms, 147 k-points, bands at 4 k-points): 12 s on 4 vCPUs (AMD EPYC).", "Our DFT code, r²SCAN DFPT Γ-point phonons, permittivity and Born charges with their ground state (11 atoms, 64 k-points, further k-points of its own for the field's response): 14 s on 16 vCPUs (AMD EPYC).", "pydefect, finite-size charge corrections, 42 runs: 2 to 4 s each on 4 vCPUs, summing to 1.7 min.", "Its runs, timed or not, include those on the perfect crystal, and the semilocal search for the defect's structures."]}}